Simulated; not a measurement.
{"formula": "C10H10Cl2CoN2O2", "space_group": "C2/c", "property": "band gap", "method": {"name": "HSE06, without phonons or spin–orbit coupling", "program": "dft", "known_error": "In our tests on 44 magnetic insulators of 3d metals, HSE06 missed the measured gap, mostly an edge of absorption, by 0.7 eV on average, and was usually too wide."}, "notes": ["HSE06's band edges were sought on its k-mesh, at points where the ground state's bands lie at or near their edges, and where its own levels pointed to a narrower gap. So a place that symmetry doesn't fix is usually taken from those bands, and is only rough.", "Excitations within a partly filled d shell can absorb light far below this gap.", "Coordinates of k are in the reciprocal axes of the conventional cell.", "The remaining notes are on the crystal's structure and ground state.", "r²SCAN+rVV10 can choose the wrong magnetic order, or give one to a crystal that really has none."], "caution": "The crystal's structure or ground state is in some doubt; see the notes after the results.", "values": {"band_gap_eV": 4.02, "gap_type": "direct", "valence_top_at": "near k = (0.33, 0, −0.54)", "conduction_bottom_at": "near k = (0.33, 0, −0.54)", "least_direct_gap_eV": 4.02}, "structure": {"cell": {"a": 12.905, "b": 11.083, "c": 8.557, "beta": 108.27}, "sites": [["N", "8f", 0.1726, 0.2165, 0.2425], ["H", "8f", 0.0823, 0.3738, 0.5053], ["H", "8f", 0.1002, -0.0122, 0.4382], ["H", "8f", 0.1559, 0.4002, 0.2727], ["H", "8f", 0.1829, 0.0316, 0.218], ["H", "8f", 0.204, 0.2311, 0.1487], ["Co", "4e", 0, 0.7307, 0.25], ["C", "8f", 0.0875, 0.1769, 0.4976], ["C", "8f", 0.1036, 0.2954, 0.4459], ["C", "8f", 0.1159, 0.0798, 0.4101], ["C", "8f", 0.1449, 0.3118, 0.3188], ["C", "8f", 0.159, 0.1022, 0.2867], ["O", "8f", 0.0494, 0.155, 0.6168], ["Cl", "8f", 0.1401, 0.3795, 0.9118]], "relaxed_in": "r²SCAN+rVV10", "starting_structure": "a measured one from the Crystallography Open Database"}, "ground_state": {"method": "r²SCAN+rVV10", "program": "dft", "energy_above_hull_meV_per_atom": 202, "band_gap_eV": 1.99, "magnetic_order": "ferromagnetic", "kind_of_order_is_decided_in_this_method": false}, "notes_on_the_results": {"notes": ["Both edges belong to the minority spin.", "The valence bands are as high at the zone-boundary point k = (0.5, 0.5, −0.5), to within 0.01 eV.", "The remaining notes are on the crystal's structure and ground state.", "Its volume ends 6% smaller than in the measured structure from which it began. The calculation leaves out thermal and zero-point expansion.", "The magnetic order is undecided, since the lowest states are too close to rank with confidence."]}, "run_times": {"this_property": ["HSE06 single point with band energies (54 atoms, 12 k-points, bands at 5 k-points, spin-polarised): 66 s on 16 vCPUs (AMD EPYC)."]}}